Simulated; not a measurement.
{"formula": "CuNiGe2O6", "space_group": "C2/c", "property": "refractive index and optical absorption", "method": {"name": "r²SCAN+U by independent particles, moved to HSE06's gap, without excitons, local fields, phonons or spin–orbit coupling", "program": "dft", "known_error": "We have no test on magnets, and in our tests on 54 other crystals with direct gaps over 1.2 eV, it missed the refractive index measured below the gap by 3% on average."}, "notes": ["The onsets share the error of HSE06's gap. In our tests on 44 magnetic insulators of 3d metals, HSE06 missed the measured gap, mostly an edge of absorption, by 0.7 eV on average, and was usually too wide.", "The remaining notes are on the crystal's structure and ground state.", "r²SCAN binds monovalent Cu in oxides too weakly against divalent Cu and the metal, by about 0.1 eV for each Cu atom in our test against measurement. So it makes Cu₂O unstable against CuO and Cu, though the real one is stable.", "r²SCAN+U can choose the wrong magnetic order, or give one to a crystal that really has none."], "caution": "Some of these results are doubtful; see the notes after them.", "values": {"refractive_index_at_long_wavelengths": 1.86, "electronic_permittivity": 3.48, "refractive_index_at_589_nm": 1.9, "refractive_index_at_589_nm_by_polarisation": {"at 34° from a": 1.87, "along b": 1.88, "at 47° from c": 1.93}, "birefringence_at_long_wavelengths": 0.055, "birefringence_at_589_nm": 0.059, "abbe_number": 37, "onset_of_direct_absorption_at_1_per_μm_eV": 3.64, "onset_above_band_gap_eV": 0.12, "onset_of_direct_absorption_at_10_per_μm_eV": 5.05, "direct_absorption_at_589_nm_per_μm": 0, "efficiency_of_an_ideal_solar_cell_0.5_μm_thick_by_direct_absorption_percent": 0.6}, "structure": {"cell": {"a": 9.73, "b": 8.973, "c": 5.149, "beta": 103.64}, "sites": [["Cu", "4e", 0, 0.2335, 0.25], ["Ni", "4e", 0, 0.5902, 0.25], ["Ge", "8f", 0.1989, 0.0934, 0.7735], ["O", "8f", 0.1155, 0.248, 0.6068], ["O", "8f", 0.1168, 0.4128, 0.1344], ["O", "8f", 0.1389, 0.0674, 0.073]], "relaxed_in": "r²SCAN+U (U = 2.4 eV on Ni)", "starting_structure": "a calculated one from the Alexandria database"}, "ground_state": {"method": "r²SCAN+U", "program": "dft", "energy_above_hull_meV_per_atom": 48, "magnetic_order": "antiferromagnetic"}, "notes_on_the_results": {"notes": ["Every transition is moved up by 2.42 eV, which makes the least direct gap 3.59 eV, as in HSE06. The band gap in HSE06 is 3.52 eV, and without phonons nothing is absorbed between the two.", "The transition across r²SCAN+U's least direct gap is forbidden or nearly so: its Kane energy 2|p|²/m is under 0.01 eV. No transition at that point up to 3.0 eV higher has a mean Kane energy of 1 eV.", "The polarisations' onsets lie close together: their spread, from where one reaches 1 per μm to where all do, is 0.07 eV.", "Up to 11 eV, the mean ε₂, smoothed by 0.1 eV, has 5 peaks, of which the lowest in energy and the most prominent are 0.86 at 5.1 eV, 1.8 at 6.4 eV, 2.6 at 7.6 eV and 2.5 at 9.6 eV.", "The shift exceeds the gap that it corrects, so the strength of the absorption near the edge is uncertain. Where that absorption is strong, the index is uncertain too, even at long wavelengths. In a magnet one shift for all transitions is crude, and those within an ion's own shell, which colour many such crystals, are missing.", "The remaining notes are on the crystal's structure and ground state.", "The crystal has moments on Cu, which has no U, and in our tests on such compounds the gap in r²SCAN+U was typically a third of HSE06's."]}, "run_times": {"this_property": ["HSE06 single point with band energies (40 atoms, 20 k-points, bands at 8 k-points, spin-polarised): 71 s on 32 vCPUs (Intel Xeon).", "r²SCAN+U single point with independent-particle optics (40 atoms, 90 k-points, 45-point k-mesh for the optics, 325 bands, k·p interpolation between the k-points, spin-polarised): 92 s on 16 vCPUs (AMD EPYC).", "r²SCAN+U single point with independent-particle optics (40 atoms, 90 k-points, 1 k-point for the optics, 69 empty bands, spin-polarised): 61 s on 16 vCPUs (AMD EPYC).", "Together these used 79 vCPU-minutes."]}}